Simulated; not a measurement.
{"formula": "BaSrSnO4", "space_group": "Cmcm", "property": "band gap under pressure", "method": {"name": "r²SCAN, from cells of slightly less and more volume with the shape and atoms relaxed, at 0 K", "program": "dft", "known_error": "In our tests of r²SCAN on nine mostly stiff crystals without moments, the gap's dE/d ln V was on average 1.0 eV from the measured one and its dE/dP 7 meV per GPa, though a soft crystal's error per GPa can be many times that."}, "notes": ["The slopes leave out spin–orbit coupling, which can change them.", "The remaining notes are on the crystal's structure and ground state.", "The gap in r²SCAN is typically 20 to 30% too narrow, by our tests."], "values": {"gap_slope_with_pressure_meV_per_GPa": 73.0, "gap_slope_with_log_volume_eV": -8.57, "least_direct_gap_slope_with_log_volume_eV": -8.57, "hydrostatic_bulk_modulus_GPa": 117}, "structure": {"cell": {"a": 5.811, "b": 12.981, "c": 5.814}, "sites": [["Ba", "4c", 0, 0.1009, 0.25], ["Sr", "4c", 0, 0.3935, 0.25], ["Sn", "4c", 0, 0.7478, 0.25], ["O", "4c", 0, 0.5872, 0.25], ["O", "4c", 0, 0.9057, 0.25], ["O", "8d", 0.25, 0.25, 0]], "relaxed_in": "r²SCAN", "starting_structure": "a calculated one from the Alexandria database"}, "ground_state": {"method": "r²SCAN", "program": "dft", "energy_above_hull_meV_per_atom": 18, "band_gap_eV": 3.48, "band_gap_with_spin_orbit_eV": 3.49, "magnetic_order": "none"}, "notes_on_the_results": {"notes": ["With 2% less and more volume (steps of 0.02 in ln V), and the shape and atoms relaxed, the pressure changes by +2.47 and −2.23 GPa, which is a bulk modulus of 117 GPa. Each 1% of volume changes a by 0.35%, b by 0.29% and c by 0.35%.", "The r²SCAN gap changes by +175 meV when squeezed and by −168 meV when stretched, so dE/d ln V is −8.57 eV and dE/dP is 73.0 meV per GPa.", "The gap stays direct, so the least direct gap has nearly the same slope."]}, "run_times": {"this_property": ["r²SCAN relaxation in a fixed cell, 6 runs (14 atoms, 200 k-points): from 10 s (3 steps) to 15 s (5 steps) on 16 vCPUs (AMD EPYC), summing to 75 s.", "r²SCAN single point with band energies, 3 runs (14 atoms, 48 k-points, bands at 35 k-points): 13 to 20 s each on 4 vCPUs (AMD EPYC), summing to 46 s.", "Together these used 23 vCPU-minutes."]}}